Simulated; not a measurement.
{"formula": "Y12Co6Al", "space_group": "Im-3", "property": "plasma frequency and Fermi velocity", "method": {"name": "r²SCAN", "program": "The DFT code and BoltzTraP2 26.3.1", "known_error": "In our tests on 28 metals, its plasma frequencies missed the measured ones by 13% in the median and were mostly too high, most of all in the magnets Fe and FeSn, at 1.7 and 2.6 times the measured."}, "notes": ["BoltzTraP2 interpolated the bands from 213 irreducible k-points. The sums over the Fermi surface are at 300 K, without spin–orbit coupling. The plasma frequency is Drude's, unscreened. All electrons are taken to have one mean free path λ, which isn't calculated. Correlations that make electrons heavier are left out.", "These are the figures of the magnetic order that is given, and can change much with that order.", "The remaining notes are on the crystal's structure and ground state.", "r²SCAN puts the magnetic metals Cr, Fe and Co too low in energy beside many of their compounds, so one that has been made can seem unstable, most of all where that element is among its competing phases.", "r²SCAN can give a metal moments that are too large, or that the real one lacks, and can choose the wrong order."], "structure": {"cell": {"a": 9.713}, "sites": [["Y", "24g", 0, 0.1905, 0.3006], ["Co", "12e", 0.1116, 0, 0.5], ["Al", "2a", 0, 0, 0]], "relaxed_in": "r²SCAN", "starting_structure": "a calculated one from the Alexandria database"}, "values": {"plasma_frequency_eV": 1.29, "rms_fermi_velocity_1e5_m_per_s": 1.47, "resistivity_times_mean_free_path_1e-16_ohm_m2": 47.7, "spin_polarisation_of_current_percent": -24}, "ground_state": {"method": "r²SCAN", "program": "dft", "energy_above_hull_meV_per_atom": 19, "magnetic_order": "ferrimagnetic"}, "notes_on_the_results": {"notes": ["The mean plasma frequency is 0.79 eV for the majority spin and 1.02 eV for the minority spin, which add in squares. In these sums the two spins have 0.19 and 0.52 states per eV and atom, with root-mean-square velocities of 1.75 and 1.35 × 10⁵ m/s. With one relaxation time, the current's spin polarisation is 24%, in favour of the minority spin."]}, "run_times": {"this_property": ["r²SCAN single point with band energies, 7 runs (19 atoms, 6×6×6 k-mesh, spin-polarised): from 24 s (bands at 18 k-points) to 1.8 min (bands at 320 k-points) on 16 vCPUs (AMD EPYC), summing to 7.3 min.", "BoltzTraP2, band interpolation and Boltzmann transport, 4 runs (19 atoms): from 4 s (21 bands, 18 irreducible k-points) to 6 s (22 bands, 213 irreducible k-points) on 4 vCPUs (Intel Xeon), summing to 18 s.", "Together these used 2.0 vCPU-hours."]}}